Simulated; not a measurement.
{"formula": "TlCuAsO4", "space_group": "C2/c", "property": "band gap and magnetic moments under pressure", "method": {"name": "r²SCAN, from cells of slightly less and more volume with the shape and atoms relaxed, at 0 K", "program": "dft", "known_error": "In our tests of r²SCAN on nine mostly stiff crystals without moments, the gap's dE/d ln V was on average 1.0 eV from the measured one and its dE/dP 7 meV per GPa, though a soft crystal's error per GPa can be many times that, and those tests say nothing of a magnet's slopes."}, "notes": ["The slopes leave out spin–orbit coupling, which can change them.", "The remaining notes are on the crystal's structure and ground state.", "r²SCAN can choose the wrong magnetic order, or give one to a crystal that really has none."], "caution": "Some of these results are doubtful; see the notes after them.", "structure": {"cell": {"a": 6.904, "b": 7.112, "c": 18.327, "beta": 93.1}, "sites": [["Tl", "8f", -0.0004, 0.2029, 0.0624], ["Cu", "8f", 0.249, 0.0768, 0.7496], ["As", "8f", 0.0227, 0.3266, 0.8543], ["O", "8f", 0.1087, 0.1271, 0.6592], ["O", "8f", 0.1088, 0.473, 0.1602], ["O", "8f", 0.131, 0.3323, 0.9374], ["O", "8f", 0.1949, 0.3266, 0.7881]], "relaxed_in": "r²SCAN", "starting_structure": "a calculated one from the Materials Project"}, "values": {"gap_slope_with_pressure_meV_per_GPa": -10.3, "gap_slope_with_log_volume_eV": 0.2, "least_direct_gap_slope_with_log_volume_eV": -0.29, "log_moment_slope_with_log_volume": 0.11, "hydrostatic_bulk_modulus_GPa": 19.1}, "ground_state": {"method": "r²SCAN", "program": "dft", "energy_above_hull_meV_per_atom": 0, "band_gap_eV": 1.62, "band_gap_with_spin_orbit_eV": 1.61, "magnetic_order": "antiferromagnetic"}, "notes_on_the_results": {"notes": ["With 2% less and more volume (steps of 0.02 in ln V), and the shape and atoms relaxed, in the same magnetic order, the pressure changes by +0.43 and −0.33 GPa, which is a bulk modulus of 19.1 GPa. Each 1% of volume changes a by 0.61%, b by −0.13% and c by 0.53%, and the angles too.", "The r²SCAN gap changes by −6 meV when squeezed and by +2 meV when stretched, so dE/d ln V is 0.20 eV and dE/dP is −10.3 meV per GPa. The two sides differ, so that slope is rough.", "The least direct gap changes by +4 meV when squeezed and by −8 meV when stretched, so its dE/d ln V is −0.29 eV and its dE/dP is 15.3 meV per GPa. The two sides differ, so that slope is rough.", "The integral of the spin density's size, which is 0.14 μB per atom, changes by −0.23% when squeezed and by +0.21% when stretched, so d ln m/d ln V is 0.11.", "A slope of under 1 eV in the volume is within the method's error, so even its sign is unsure.", "The remaining notes are on the crystal's structure and ground state.", "Without a U, the gap in r²SCAN of a compound with moments on an open d shell can be several times too narrow."]}, "run_times": {"this_property": ["r²SCAN relaxation in a fixed cell, 9 runs (28 atoms, 100 k-points, spin-polarised): from 88 s (1 step) to 7.5 min (6 steps) on 16 vCPUs (Intel Xeon), summing to 36 min.", "r²SCAN single point with band energies, 3 runs (28 atoms, 100 k-points, bands at 36 k-points, spin-polarised): 74 s to 1.9 min each on 16 vCPUs (Intel Xeon), summing to 4.6 min.", "Together these used 11 vCPU-hours."]}}